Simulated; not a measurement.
{"formula": "La6SnSe3S2", "space_group": "C2/m", "property": "Bader charges", "method": {"name": "r²SCAN+rVV10, with Bader's analysis of the density", "program": "our DFT code", "known_error": "In our tests on over 100 crystals, our DFT code's and VASP's mean charges of an element differed by 0.01 e in the median, and by about 0.3 e at most, in perchlorates, where our DFT code's match a calculation with all the electrons."}, "notes": ["Sites are numbered by element in the order of the structure's list, and are given only where an element's atoms differ by 0.05 e or more.", "A Bader charge is not an oxidation state: in a salt it's usually smaller, and in an alloy it also counts how the atoms share the space.", "Our own script averages the atoms' charges, and gives any maximum of the density on a bond between two like atoms of a non-metal or metalloid to those atoms.", "Electrons between the atoms, as in an electride, count as an atom's unless the density has a maximum there.", "The values leave out spin–orbit coupling."], "values": {"mean_charges_e": {"La": 1.55, "Sn": -1.75, "Se": -1.47, "S": -1.58}, "charges_of_unlike_sites_e": {"La1": 1.56, "La2": 1.58, "La3": 1.51}, "mean_basin_volumes_Å3": {"La": 23.6, "Sn": 39.9, "Se": 33.5, "S": 29.6}}, "structure": {"cell": {"a": 18.842, "b": 4.322, "c": 8.629, "beta": 103.59}, "sites": [["La", "4i", 0.1697, 0, 0.0956], ["La", "4i", 0.1704, 0, 0.5755], ["La", "4i", 0.4954, 0, 0.7405], ["Sn", "2a", 0, 0, 0], ["Se", "2c", 0, 0, 0.5], ["Se", "4i", 0.3355, 0, 0.1691], ["S", "4i", 0.3313, 0, 0.6637]], "relaxed_in": "r²SCAN+rVV10", "starting_structure": "a calculated one from the Alexandria database"}, "ground_state": {"method": "r²SCAN+rVV10", "program": "our DFT code", "energy_above_hull_meV_per_atom": 37, "magnetic_order": "none"}, "run_times": {"this_property": ["Our DFT code, r²SCAN+rVV10 single point with Bader charges (12 atoms, 288 k-points): 26 s on 16 vCPUs (AMD EPYC)."]}}